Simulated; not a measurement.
{"formula": "C18H14N4OS", "space_group": "P2_1", "property": "orbital make-up of the electronic states", "method": {"name": "r²SCAN+rVV10, with Löwdin's projections of the states", "program": "our DFT code", "known_error": "In our tests on 61 crystals, our DFT code and VASP agreed within 0.05 eV on a centre and 1 point on a share nine times in ten, but another choice of orbitals often changes a share by 10 to 60% of itself, and typically moves a centre by 0.1 eV, or by 0.3 for an early metal's d and 0.7 for a metal's p."}, "notes": ["Our DFT code projects the states on free atoms' orbitals, made orthogonal by Löwdin's method, and our own script averages over energy, so counts and shares are approximate.", "A shell's centre is the mean energy of the middle 80% of its filled states, over all its element's atoms, and its marks are the means around their 10% and 90% points. Its count includes its share of the bonds, so a formally empty shell has one too.", "Energies are from the valence-band top, and states are counted down to −12 eV. A shell may have gaps between its marks, so its centre is a mean and needn't be a level. Weight in a distant band can pull a mark far out, and the centre too.", "The shares of the highest filled and the lowest empty state are means over any states that are degenerate with them. Those within 0.3 eV can differ, since a flatter band nearby can outweigh that state.", "The rest of the states lies in shells that aren't named, such as most elements' outer s, or in no orbital, as between the atoms.", "The remaining notes are on the crystal's structure and ground state.", "In a crystal of molecules, the gap in r²SCAN+rVV10 was typically 35 to 45% narrower than by G₀W₀ in our tests."], "caution": "Some of these results are doubtful; see the notes after them.", "structure": {"cell": {"a": 7.966, "b": 10.164, "c": 9.803, "beta": 107.33}, "sites": [["C", "2a", 0.0097, 0, 0.2757], ["C", "2a", 0.0478, 0.6996, 0.2537], ["C", "2a", 0.1194, 0.3238, 0.0819], ["C", "2a", 0.1212, 0.6029, 0.7588], ["C", "2a", 0.1212, 0.6999, 0.6576], ["C", "2a", 0.1298, 0.4217, 0.9718], ["C", "2a", 0.1478, 0.4983, 0.3982], ["C", "2a", 0.1836, 0.6077, 0.3237], ["C", "2a", 0.2497, 0.6024, 0.8938], ["C", "2a", 0.2485, 0.7966, 0.6901], ["C", "2a", 0.2819, 0.4154, 0.47], ["C", "2a", 0.2854, 0.8256, 0.1999], ["C", "2a", 0.3335, 0.9494, 0.1396], ["C", "2a", 0.3584, 0.6324, 0.3236], ["C", "2a", 0.3811, 0.6994, 0.9231], ["C", "2a", 0.3789, 0.7956, 0.8227], ["C", "2a", 0.4544, 0.4395, 0.4678], ["C", "2a", 0.4927, 0.5467, 0.3963], ["H", "2a", -0.0032, 0.3351, 0.1096], ["H", "2a", 0.0141, 0.4827, 0.4], ["H", "2a", 0.0197, 0.6975, 0.5554], ["H", "2a", 0.1237, 0.2236, 0.0428], ["H", "2a", 0.2293, 0.3397, 0.1774], ["H", "2a", 0.2555, 0.3324, 0.53], ["H", "2a", 0.2462, 0.873, 0.6129], ["H", "2a", 0.2484, 0.9706, 0.032], ["H", "2a", 0.3267, 0.0327, 0.2085], ["H", "2a", 0.3741, 0.0679, 0.6042], ["H", "2a", 0.4686, 0.9395, 0.1374], ["H", "2a", 0.4409, 0.874, 0.4763], ["H", "2a", 0.4782, 0.8724, 0.8478], ["H", "2a", 0.481, 0.6981, 0.0261], ["O", "2a", 0.1218, 0.9818, 0.3898], ["N", "2a", 0.0005, 0.9159, 0.1589], ["N", "2a", 0.1101, 0.807, 0.1937], ["N", "2a", 0.2503, 0.511, 0.9985], ["N", "2a", 0.4044, 0.7401, 0.2581], ["S", "2a", 0.1638, 0.188, 0.7568]], "relaxed_in": "r²SCAN+rVV10", "starting_structure": "a measured one from the Crystallography Open Database"}, "values": {"filled_shells": {"C 2p": {"electrons_per_atom": 2.7, "centre_eV": -5.06, "lower_mark_eV": -9.4, "upper_mark_eV": -1.3}, "H 1s": {"electrons_per_atom": 0.7, "centre_eV": -5.49, "lower_mark_eV": -9.5, "upper_mark_eV": -3.4}, "O 2p": {"electrons_per_atom": 4.6, "centre_eV": -3.48, "lower_mark_eV": -6.7, "upper_mark_eV": -1.3}, "N 2p": {"electrons_per_atom": 3.3, "centre_eV": -4.84, "lower_mark_eV": -10.6, "upper_mark_eV": -1.0}, "S 3p": {"electrons_per_atom": 4.3, "centre_eV": -1.18, "lower_mark_eV": -4.7, "upper_mark_eV": 0.0}}, "shares_within_0.3_eV_of_the_valence_band_top_percent": {"S 3p": 62, "C 2p": 25, "N 2p": 10, "H 1s": 1, "O 2p": 1, "the rest": 2}, "shares_within_0.3_eV_of_the_conduction_band_bottom_percent": {"C 2p": 65, "S 3p": 18, "N 2p": 12, "H 1s": 1, "the rest": 4}, "shares_of_the_highest_filled_state_percent": {"S 3p": 86, "C 2p": 7, "N 2p": 3, "the rest": 3}, "shares_of_the_lowest_empty_state_percent": {"C 2p": 67, "S 3p": 16, "N 2p": 11, "H 1s": 1, "the rest": 5}}, "ground_state": {"method": "r²SCAN+rVV10", "program": "our DFT code", "energy_above_hull_meV_per_atom": 223, "magnetic_order": "none"}, "notes_on_the_results": {"notes": ["What a shell has below the lowest energy that is counted, as in the 2s bands of N, O and F, is left out, so its count can be short. That limit may run through a band here, so the marks and centres of N 2p may depend on it."]}, "run_times": {"this_property": ["Our DFT code, r²SCAN+rVV10 single point with density of states (76 atoms, 36 k-points, 288-point k-mesh for the density of states): 10 min on 16 vCPUs (Intel Xeon)."]}}